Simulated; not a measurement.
{"formula": "HfZnGa6", "space_group": "P4/mmm", "property": "optical response and colour of a metal", "method": {"name": "r²SCAN", "program": "dft", "known_error": "In our tests on 21 metals, its reflectance near 633 nm missed the measured one by 4 percentage points in the median, but by 19 to 28 in copper, TiN and AuAl₂, and in an earlier test by 38 in VN."}, "notes": ["The spectrum is that of independent particles, without local fields or spin–orbit coupling. The free electrons' damping isn't calculated, but taken as 0.1 eV. The transitions between bands are smeared by 0.1 eV, and their lifetimes, which would smooth peaks and dips, are left out.", "A reflectance is a flat surface's at normal incidence, and the colour is that of its mirror reflection in daylight. They and ε are means over polarisations. The film is free-standing and has that mean ε, and the sunlight is AM1.5G. The sphere is far smaller than the wavelength, and a value for a range is a mean over photon energy.", "The lowest plasmon is taken as the first energy at which ε₁ rises through zero with an ε₂ under 2, or under 5 if that zero is sharp. The strongest peak of energy loss can lie far higher. Over 8 eV ε₁ often grazes zero, so the plasmon can be many eV wide, and another zero could have counted. Its energy hasn't been tested against measurement."], "values": {"unscreened_plasma_energy_of_free_electrons_eV": 5.85, "least_unscreened_plasma_energy_over_polarisations_eV": 5.52, "polarisation_of_plasmon_and_onset": "along c", "lowest_plasmon_eV": 14.45, "interband_onset_eV": null, "reflectance_percent": {"450 nm": 73, "550 nm": 76, "633 nm": 76, "650 nm": 76}, "permittivity_at_633_nm": {"ε1": -28, "ε2": 43}, "interband_ε2": {"0.5 eV": 149, "0.75 eV": 92, "1 eV": 106, "1.25 eV": 65, "1.5 eV": 58, "2 eV": 40, "3 eV": 20, "5 eV": 5.7}, "plasmonic_quality_−ε1/ε2_at_633_nm": 0.65, "colour_CIELAB": {"L*": 90, "a*": 0, "b*": 2, "C*": 2}, "sunlight_absorbed_by_an_opaque_piece_percent": 24, "daylight_through_a_10_nm_film_percent": 9, "width_of_hyperbolic_range_eV": 0.0, "absorption_of_a_small_sphere_in_water_um2_per_um3": {"400 to 700 nm": 7.0, "700 to 1350 nm": 2.0}, "mean_interband_ε2_from_800_to_2500_nm": 88}, "structure": {"cell": {"a": 5.868, "c": 3.89}, "sites": [["Hf", "1a", 0, 0, 0], ["Zn", "1c", 0.5, 0.5, 0], ["Ga", "2f", 0, 0.5, 0], ["Ga", "4k", 0.2594, 0.2594, 0.5]], "relaxed_in": "r²SCAN", "starting_structure": "a calculated one from the Alexandria database"}, "ground_state": {"method": "r²SCAN", "program": "dft", "energy_above_hull_meV_per_atom": 116, "magnetic_order": "none"}, "notes_on_the_results": {"notes": ["The free electrons' plasma energy is 5.85 eV (5.5 across c and 6.5 along c). The plasmon is given for light polarised along c, where the crystal conducts best. With the transitions between bands, the lowest plasmon lies at 14.45 eV, where that polarisation's ε₁ rises through zero and ε₂, with the free electrons' part, is 0.23.", "For light polarised along c, the ε₂ of the transitions between bands is already over 1 at 0.3 eV, the lowest energy that is looked at, so no onset is given. A clear window, in which it stays under 1 just above the plasmon, is looked for only where the plasmon lies under 5 eV.", "At 633 nm, depending on the polarisation, it reflects 79% across c and 72% along c, a contrast of 7 points.", "The absorption of a small sphere of it in water has no strong, clear peak between 0.5 and 5 eV, but rises to 40 μm² per μm³ by 5 eV. The sphere's plasmon needs ε₁ near −3.5 and a small ε₂."]}, "run_times": {"this_property": ["r²SCAN single point with independent-particle optics (8 atoms, 432 k-points, 106 bands, k·p interpolation between the k-points): 99 s on 4 vCPUs (AMD EPYC)."]}}